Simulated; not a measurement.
{"formula": "YNi3B2", "space_group": "P6/mmm", "property": "relaxed structure and formation energy", "method": {"name": "r²SCAN", "program": "dft", "known_error": "On alloys and other crystals with few anions or none in our tests, it missed measured formation enthalpies by 0.05 eV per atom and volumes by 1.5% on average. Its competing phases and elements may have used any of our builds. Put on one zero, their energies agreed within 0.13 meV per atom in nine of ten, but about one magnetic run in fifty ended in another state."}, "notes": ["A learned potential took the relaxation's first steps, and DFT finished it. No distortion of lower symmetry was looked for, except any that an order of spins or orbitals brings, so the crystal may be unstable against one.", "The hull is built from a list of measured and predicted phases of these elements, in the same method. Most of those were relaxed by a learned potential and then loosely by DFT, which in a few left the potential's cell as it was.", "In our tests the cohesive energies of 22 transition metals missed by 0.4 eV per atom on average, and a compound carries its elements' errors in proportion.", "The states at the Fermi level are averaged over about 0.1 eV.", "The formation energy is relative to hcp Y (ferromagnetic in r²SCAN, unlike the real metal; the moments lower that metal by about 40 meV per Y atom), ferromagnetic fcc Ni and α-rhombohedral B.", "Our list of phases has no other structure of this formula, so none was compared."], "structure": {"cell": {"a": 4.95, "c": 3.117}, "sites": [["Y", "1a", 0, 0, 0], ["Ni", "3g", 0.5, 0, 0.5], ["B", "2c", "1/3", "2/3", 0]], "relaxed_in": "r²SCAN", "before_relaxation": {"source": "a calculated one from the Alexandria database", "space_group": "P6/mmm", "cell": {"a": 5.013, "c": 3.11}, "sites": [["Y", "1a", 0, 0, 0], ["Ni", "3g", 0.5, 0, 0.5], ["B", "2c", "1/3", "2/3", 0]]}}, "values": {"formation_energy_eV_per_atom": -0.458, "energy_above_hull_meV_per_atom": 73, "cohesive_energy_eV_per_atom": 5.53, "band_gap_eV": 0.0, "states_at_fermi_level_per_eV_per_atom": 0.62, "unenhanced_sommerfeld_coefficient_mJ_per_K2_per_mol_of_atoms": 1.46, "density_g_per_cm3": 7.19, "volume_Å3_per_atom": 11.03, "magnetic_order": "none", "dimensions_of_bonding": 3, "is_polar": false, "nearest_neighbours_Å": {"Ni–B": 2.11, "Y–B": 2.86}, "neighbours": {"Y": "6 B at 2.86 Å, 12 Ni at 2.93 Å and 2 Y at 3.12 Å", "Ni": "4 B at 2.11 Å, 4 Ni at 2.48 Å and 4 Y at 2.93 Å", "B": "6 Ni at 2.11 Å and 3 Y at 2.86 Å [BNi₆Y₃ tricapped trigonal prism]"}, "lowest_mixture_of_other_formulas": [{"formula": "YNi2B2", "space_group": "C2/c", "share_of_atoms": 0.602, "formation_energy_eV_per_atom": -0.594, "structure_is_from": "the Materials Project"}, {"formula": "YNi4B", "space_group": "P6/mmm", "share_of_atoms": 0.222, "formation_energy_eV_per_atom": -0.464, "structure_is_from": "the Materials Project"}, {"formula": "YNi12B6", "space_group": "R-3m", "share_of_atoms": 0.176, "formation_energy_eV_per_atom": -0.398, "structure_is_from": "the Materials Project"}], "energy_above_that_mixture_meV_per_atom": 73}, "notes_on_the_results": {"notes": ["The relaxed crystal is itself among the listed phases, one built by analogy with a form of YCo₃B₂.", "No lower state came from starting with parallel or opposed spins."]}, "run_times": {"relaxation_and_ground_state": ["The learned potential PET-OMat, first guess at the structure, which DFT may not use (6 atoms): 12 s on 4 vCPUs (AMD EPYC).", "r²SCAN single point, 14 runs: from 4 s (6 atoms, 539 k-points, light settings) to 35 s (12 atoms, 264 k-points, spin-polarised, light settings) on 4 vCPUs (AMD EPYC), summing to 2.7 min.", "r²SCAN relaxation (6 atoms, 768 k-points, 6 steps): 8 s on 4 vCPUs (AMD EPYC).", "r²SCAN single point with band energies (6 atoms, 832 k-points, bands at 255 k-points): 7 s on 4 vCPUs (AMD EPYC).", "Together these used 13 vCPU-minutes."]}}